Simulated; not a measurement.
{"formula": "Zr3PdZn3", "space_group": "Imm2", "property": "Bader charges", "method": {"name": "r²SCAN, with Bader's analysis of the density", "program": "our DFT code", "known_error": "In our tests on over 100 crystals, our DFT code's and VASP's mean charges of an element differed by 0.01 e in the median, and by about 0.3 e at most, in perchlorates, where our DFT code's match a calculation with all the electrons."}, "notes": ["Sites are numbered by element in the order of the structure's list, and are given only where an element's atoms differ by 0.05 e or more.", "A Bader charge is not an oxidation state: in a salt it's usually smaller, and in an alloy it also counts how the atoms share the space.", "Our own script averages the atoms' charges, and gives any maximum of the density on a bond between two like atoms of a non-metal or metalloid to those atoms.", "Electrons between the atoms, as in an electride, count as an atom's unless the density has a maximum there."], "caution": "The crystal's structure or ground state is in some doubt; see the notes after the results.", "values": {"mean_charges_e": {"Zr": 1.19, "Pd": -1.26, "Zn": -0.77}, "charges_of_unlike_sites_e": {"Zr1": 1.06, "Zr2": 1.02, "Zr3": 1.49, "Zn1": -0.78, "Zn2": -0.95, "Zn3": -0.58}, "mean_basin_volumes_Å3": {"Zr": 16.9, "Pd": 21.3, "Zn": 18.4}}, "structure": {"cell": {"a": 3.217, "b": 4.246, "c": 18.597}, "sites": [["Zr", "2a", 0, 0, 0], ["Zr", "2a", 0, 0, 0.3982], ["Zr", "2b", 0, 0.5, 0.1964], ["Pd", "2b", 0, 0.5, 0.6315], ["Zn", "2a", 0, 0, 0.554], ["Zn", "2a", 0, 0, 0.8392], ["Zn", "2b", 0, 0.5, 0.7675]], "relaxed_in": "r²SCAN", "starting_structure": "a calculated one from the Alexandria database"}, "ground_state": {"method": "r²SCAN", "program": "our DFT code", "energy_above_hull_meV_per_atom": 79, "magnetic_order": "ferromagnetic"}, "notes_on_the_results": {"notes": ["The remaining notes are on the crystal's structure and ground state.", "DFT often gives a metal weak moments that the real one lacks, so this one's may not be real."]}, "run_times": {"this_property": ["Our DFT code, r²SCAN single point with Bader charges (7 atoms, 675 k-points, spin-polarised): 72 s on 16 vCPUs (AMD EPYC)."]}}